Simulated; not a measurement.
{"pair": "S–Kr", "atomic_numbers": [16, 36], "series": ["Short-range repulsion between S and another atom", "Short-range repulsion between Kr and another atom"], "about": "The energy of two neutral atoms as they're pushed together, over that of the separate atoms in the same method. It sets how an ion scatters and slows in plasma etching, sputtering and implantation. Each value is that of the lowest electronic state found with the nuclei at rest. A real collision can be too fast to stay in that state, and can eject electrons, and in a solid the neighbours change the last few eV.", "method": "All-electron calculations in PySCF, spin-unrestricted, with scalar relativity (spin-free X2C), Gaussian nuclei, density fitting and no spin–orbit coupling. The basis is Dyall's uncontracted all-electron triple-zeta one, to which we added even-tempered diffuse functions, and d and f functions in its gaps. It has no counterpoise correction. Of the functionals, r²SCAN is the main one, and only ωB97M-V has a term for dispersion.", "search": "At each distance r²SCAN searched the spins and the numbers of filled σ, π, δ and φ orbitals, in the like double-zeta basis, with real orbitals and the symmetry C2v. It moved one electron at a time, tried the neighbouring distances' configurations and orbitals, and tried opposite spins on the two atoms. The other methods ranked up to twelve of its configurations within 2 eV of its lowest, in that basis. Its own lowest few and each of theirs were then run in the triple-zeta basis, where each method gives its lowest. They all start from r²SCAN's orbitals, so they can miss a state that it puts higher or lacks, as where Hartree–Fock would part the two spins further, or slide into another of the same symmetry. No solution's stability was tested, so one may be a saddle point, and too high. For each free atom, up to eight within 2 eV were run in every method. A d-block atom was also run from every high-spin filling of its s and d orbitals, and of their hybrids. Under about 100 eV, Hartree–Fock then made a like search of its own for the pair, and gives the lower of its two results. MP2 and CCSD(T) weren't run on that search's states.", "correlated_methods": "CCSD(T) is unrestricted MP2 in the triple-zeta basis, plus the difference between CCSD(T) and MP2 in the double-zeta one, without its highest empty orbitals. For the pair it's the lowest over the configurations that are lowest in r²SCAN, ωB97M-V or MP2. A run with an amplitude over 0.6 has broken down, and isn't counted, for the pair or for an atom. CCSD(T) also needs the same Hartree–Fock determinant in both bases. So under 100 eV it isn't given where a jump in the difference between their MP2 correlation energies suggests otherwise, as at about 0.2% of points. MP2 and CCSD(T) correlate the outer 24 of the 52 electrons, and are given only at distances where a gap still lies between those and the rest. In MP2 tests of four heavy pairs that freeze shallow shells, that raised the repulsion by up to 4% at 20 to 110 eV, and by up to 16% at a few eV.", "formulas": "ZBL, Kr–C and Molière aren't calculations of this pair. They're the general screened Coulomb formulas that simulators of sputtering and implantation use, with the last two on Firsov's screening length, as in SDTrimSP's manual (Mutzke et al., report IPP 2019-02).", "numerical_checks": "A sample of 89 pairs was searched again, about twice as widely. Atoms with open d shells are the hardest to search, and there is one such atom in 39 of those pairs, and two in 14. Of the sample's 1845 distances, the second search was over 0.05 eV lower at 5 (at worst by 0.08 eV, for Mg–La at 2.2 Å, or 4% of its energy of 2.11 eV), and the first at 4 (at worst by 0.12 eV, for Br–Zr at 2 Å, or 7.1% of its energy of -1.67 eV). At 24 test geometries of 12 pairs, a much finer grid, exact integrals on the same density, and dropping fewer nearly dependent functions each moved r²SCAN's repulsion by at most 0.004 eV, and at most 0.7%.", "lab_check": "This sort of pair hasn't been checked against measurements, which we have only for pairs of noble gases. Pairs of noble gases missed our check against 26 curves of 14 pairs, which were fitted to the scattering of fast beams between 1954 and 1974, and mostly come from one review (Leonas, Sov. Phys. Usp. 15, 266 (1973)). At the middles of those curves, from 0.4 to 78 eV, r²SCAN's closest approach is off by a mean 5.4% (the mark was 5%, the signed mean is +3.7% and the worst 13%), CCSD(T)'s by 5.4% and the ZBL formula's by 9.7%. In its changes between pairs, of a mean 0.61 Å, r²SCAN is off by 21% (the mark was a third), with the right sign in 219 of the 222 over 0.1 Å.", "free_atoms_in_r²SCAN": {"S": {"spin": 2, "highest_filled_level_eV": -6.39}, "Kr": {"spin": 0, "highest_filled_level_eV": -9.65}}, "energies_eV": [{"distance_Å": 0.2, "r²SCAN": 10713.3, "LDA": 10692.0, "PBE0": 10709.8, "ωB97M-V": 10714.9, "Hartree–Fock": 10729.5, "ZBL": 10458.7, "Kr–C": 10439.8, "Molière": 10126.1}, {"distance_Å": 0.25, "r²SCAN": 6581.4, "LDA": 6564.9, "PBE0": 6578.6, "ωB97M-V": 6582.9, "Hartree–Fock": 6592.8, "ZBL": 6468.5, "Kr–C": 6525.3, "Molière": 6457.4}, {"distance_Å": 0.3, "r²SCAN": 4278.7, "LDA": 4265.0, "PBE0": 4276.3, "ωB97M-V": 4279.9, "Hartree–Fock": 4287.3, "ZBL": 4233.0, "Kr–C": 4315.4, "Molière": 4396.7}, {"distance_Å": 0.35, "r²SCAN": 2937.0, "LDA": 2925.3, "PBE0": 2935.1, "ωB97M-V": 2938.3, "Hartree–Fock": 2944.9, "ZBL": 2888.5, "Kr–C": 2970.1, "Molière": 3134.1}, {"distance_Å": 0.4, "r²SCAN": 2113.4, "LDA": 2102.7, "PBE0": 2111.9, "ωB97M-V": 2114.7, "Hartree–Fock": 2121.8, "MP2": 2119.5, "CCSD(T)": 2120.2, "ZBL": 2036.7, "Kr–C": 2106.9, "Molière": 2308.5}, {"distance_Å": 0.45, "r²SCAN": 1564.7, "LDA": 1554.8, "PBE0": 1563.6, "ωB97M-V": 1565.9, "Hartree–Fock": 1574.8, "MP2": 1571.4, "CCSD(T)": 1572.2, "ZBL": 1474.4, "Kr–C": 1531.0, "Molière": 1741.6}, {"distance_Å": 0.5, "r²SCAN": 1156.1, "LDA": 1148.6, "PBE0": 1155.3, "ωB97M-V": 1157.4, "Hartree–Fock": 1162.8, "MP2": 1160.7, "CCSD(T)": 1161.3, "ZBL": 1090.8, "Kr–C": 1134.9, "Molière": 1337.5}, {"distance_Å": 0.6, "r²SCAN": 647.5, "LDA": 642.3, "PBE0": 647.1, "ωB97M-V": 648.6, "Hartree–Fock": 651.6, "MP2": 649.5, "CCSD(T)": 650.0, "ZBL": 628.4, "Kr–C": 654.4, "Molière": 819.3}, {"distance_Å": 0.7, "r²SCAN": 395.2, "LDA": 391.2, "PBE0": 395.1, "ωB97M-V": 396.4, "Hartree–Fock": 399.1, "MP2": 396.7, "CCSD(T)": 397.2, "ZBL": 381.4, "Kr–C": 396.9, "Molière": 519.4}, {"distance_Å": 0.8, "r²SCAN": 258.9, "LDA": 255.5, "PBE0": 258.9, "ωB97M-V": 260.0, "Hartree–Fock": 262.7, "MP2": 260.2, "CCSD(T)": 260.7, "ZBL": 240.5, "Kr–C": 250.2, "Molière": 337.0}, {"distance_Å": 0.9, "r²SCAN": 174.4, "LDA": 171.1, "PBE0": 174.2, "ωB97M-V": 174.8, "Hartree–Fock": 178.7, "MP2": 174.9, "CCSD(T)": 175.5, "ZBL": 156.3, "Kr–C": 162.5, "Molière": 222.4}, {"distance_Å": 1.0, "r²SCAN": 117.2, "LDA": 114.3, "PBE0": 117.0, "ωB97M-V": 117.5, "Hartree–Fock": 121.2, "MP2": 117.6, "CCSD(T)": 118.1, "ZBL": 104.0, "Kr–C": 108.0, "Molière": 148.6}, {"distance_Å": 1.1, "r²SCAN": 77.71, "LDA": 75.16, "PBE0": 77.5, "ωB97M-V": 77.95, "Hartree–Fock": 81.24, "MP2": 77.95, "CCSD(T)": 78.5, "ZBL": 70.66, "Kr–C": 73.06, "Molière": 100.4}, {"distance_Å": 1.2, "r²SCAN": 50.88, "LDA": 48.71, "PBE0": 50.69, "ωB97M-V": 51.06, "Hartree–Fock": 53.95, "MP2": 51.06, "CCSD(T)": 51.54, "ZBL": 48.86, "Kr–C": 50.13, "Molière": 68.35}, {"distance_Å": 1.3, "r²SCAN": 33.02, "LDA": 31.18, "PBE0": 32.87, "ωB97M-V": 33.16, "Hartree–Fock": 35.72, "MP2": 33.18, "CCSD(T)": 33.61, "ZBL": 34.32, "Kr–C": 34.78, "Molière": 46.87}, {"distance_Å": 1.4, "r²SCAN": 21.31, "LDA": 19.71, "PBE0": 21.17, "ωB97M-V": 21.4, "Hartree–Fock": 23.71, "MP2": 21.45, "CCSD(T)": 21.83, "ZBL": 24.47, "Kr–C": 24.35, "Molière": 32.33}, {"distance_Å": 1.5, "r²SCAN": 13.7, "LDA": 12.29, "PBE0": 13.58, "ωB97M-V": 13.75, "Hartree–Fock": 15.87, "MP2": 13.83, "CCSD(T)": 14.16, "ZBL": 17.67, "Kr–C": 17.17, "Molière": 22.42}, {"distance_Å": 1.6, "r²SCAN": 8.794, "LDA": 7.518, "PBE0": 8.681, "ωB97M-V": 8.804, "Hartree–Fock": 10.79, "MP2": 8.915, "CCSD(T)": 9.204, "ZBL": 12.93, "Kr–C": 12.18, "Molière": 15.61}, {"distance_Å": 1.8, "r²SCAN": 3.694, "LDA": 2.589, "PBE0": 3.596, "ωB97M-V": 3.631, "Hartree–Fock": 5.447, "MP2": 3.805, "CCSD(T)": 4.008, "ZBL": 7.149, "Kr–C": 6.212, "Molière": 7.658}, {"distance_Å": 2.0, "r²SCAN": 1.764, "LDA": 0.763, "PBE0": 1.68, "ωB97M-V": 1.63, "Hartree–Fock": 3.327, "MP2": 1.872, "CCSD(T)": 1.981, "ZBL": 4.11, "Kr–C": 3.216, "Molière": 3.804}, {"distance_Å": 2.2, "r²SCAN": 1.169, "LDA": 0.252, "PBE0": 1.096, "ωB97M-V": 0.966, "Hartree–Fock": 2.535, "MP2": 1.272, "CCSD(T)": 1.282, "ZBL": 2.439, "Kr–C": 1.684, "Molière": 1.908}, {"distance_Å": 2.4, "r²SCAN": 0.942, "LDA": 0.279, "PBE0": 0.96, "ωB97M-V": 0.85, "Hartree–Fock": 1.683, "MP2": 1.143, "CCSD(T)": 1.116, "ZBL": 1.485, "Kr–C": 0.889, "Molière": 0.965}, {"distance_Å": 2.6, "r²SCAN": 0.445, "LDA": 0.071, "PBE0": 0.466, "ωB97M-V": 0.515, "Hartree–Fock": 0.952, "MP2": 0.58, "CCSD(T)": 0.614, "ZBL": 0.923, "Kr–C": 0.473, "Molière": 0.492}, {"distance_Å": 2.8, "r²SCAN": 0.194, "LDA": -0.081, "PBE0": 0.218, "ωB97M-V": 0.232, "Hartree–Fock": 0.532, "MP2": 0.281, "CCSD(T)": 0.303, "ZBL": 0.583, "Kr–C": 0.253, "Molière": 0.252}, {"distance_Å": 3.0, "r²SCAN": 0.071, "LDA": -0.124, "PBE0": 0.096, "ωB97M-V": 0.089, "Hartree–Fock": 0.294, "MP2": 0.125, "CCSD(T)": 0.14, "ZBL": 0.373, "Kr–C": 0.136, "Molière": 0.13}, {"distance_Å": 3.25, "r²SCAN": 0.007, "LDA": -0.116, "PBE0": 0.028, "ωB97M-V": 0.011, "Hartree–Fock": 0.137, "MP2": 0.033, "CCSD(T)": 0.042, "ZBL": 0.216, "Kr–C": 0.063, "Molière": 0.057}], "closest_approach": {"about": "The turning point of a head-on collision with that energy in the centre-of-mass frame, by interpolating each method's energies.", "values": [{"energy_eV": 1, "distance_Å": {"r²SCAN": 2.357, "LDA": 1.954, "PBE0": 2.353, "ωB97M-V": 2.174, "Hartree–Fock": 2.583, "MP2": 2.461, "CCSD(T)": 2.455, "ZBL": 2.566, "Kr–C": 2.363, "Molière": 2.39}, "formulas'_errors_in_%_of_r²SCAN's_distance": {"ZBL": 8.9, "Kr–C": 0.3, "Molière": 1.4}, "of_the_methods_but_Hartree–Fock": {"spread_in_%_of_r²SCAN's_distance": 21.5, "against_ZBL": "all stop the atoms closer together"}}, {"energy_eV": 3, "distance_Å": {"r²SCAN": 1.851, "LDA": 1.773, "PBE0": 1.843, "ωB97M-V": 1.845, "Hartree–Fock": 2.071, "MP2": 1.86, "CCSD(T)": 1.875, "ZBL": 2.119, "Kr–C": 2.021, "Molière": 2.069}, "formulas'_errors_in_%_of_r²SCAN's_distance": {"ZBL": 14.5, "Kr–C": 9.2, "Molière": 11.7}, "of_the_methods_but_Hartree–Fock": {"spread_in_%_of_r²SCAN's_distance": 5.5, "against_ZBL": "all stop the atoms closer together"}}, {"energy_eV": 10, "distance_Å": {"r²SCAN": 1.571, "LDA": 1.543, "PBE0": 1.568, "ωB97M-V": 1.572, "Hartree–Fock": 1.621, "MP2": 1.574, "CCSD(T)": 1.581, "ZBL": 1.685, "Kr–C": 1.658, "Molière": 1.725}, "formulas'_errors_in_%_of_r²SCAN's_distance": {"ZBL": 7.3, "Kr–C": 5.5, "Molière": 9.8}, "of_the_methods_but_Hartree–Fock": {"spread_in_%_of_r²SCAN's_distance": 2.4, "against_ZBL": "all stop the atoms closer together"}}, {"energy_eV": 30, "distance_Å": {"r²SCAN": 1.322, "LDA": 1.309, "PBE0": 1.321, "ωB97M-V": 1.323, "Hartree–Fock": 1.342, "MP2": 1.323, "CCSD(T)": 1.326, "ZBL": 1.339, "Kr–C": 1.341, "Molière": 1.42}, "formulas'_errors_in_%_of_r²SCAN's_distance": {"ZBL": 1.3, "Kr–C": 1.4, "Molière": 7.4}, "of_the_methods_but_Hartree–Fock": {"spread_in_%_of_r²SCAN's_distance": 1.4, "against_ZBL": "all stop the atoms closer together"}}, {"energy_eV": 100, "distance_Å": {"r²SCAN": 1.039, "LDA": 1.032, "PBE0": 1.039, "ωB97M-V": 1.04, "Hartree–Fock": 1.048, "MP2": 1.04, "CCSD(T)": 1.041, "ZBL": 1.01, "Kr–C": 1.019, "Molière": 1.101}, "formulas'_errors_in_%_of_r²SCAN's_distance": {"ZBL": -2.8, "Kr–C": -1.9, "Molière": 6.0}, "of_the_methods_but_Hartree–Fock": {"spread_in_%_of_r²SCAN's_distance": 0.9, "against_ZBL": "all stop the atoms farther apart"}}, {"energy_eV": 300, "distance_Å": {"r²SCAN": 0.764, "LDA": 0.761, "PBE0": 0.764, "ωB97M-V": 0.765, "Hartree–Fock": 0.767, "MP2": 0.765, "CCSD(T)": 0.766, "ZBL": 0.751, "Kr–C": 0.76, "Molière": 0.828}, "formulas'_errors_in_%_of_r²SCAN's_distance": {"ZBL": -1.7, "Kr–C": -0.6, "Molière": 8.3}, "of_the_methods_but_Hartree–Fock": {"spread_in_%_of_r²SCAN's_distance": 0.6, "against_ZBL": "all stop the atoms farther apart"}}, {"energy_eV": 1000, "distance_Å": {"r²SCAN": 0.524, "LDA": 0.523, "PBE0": 0.524, "ωB97M-V": 0.524, "Hartree–Fock": 0.525, "MP2": 0.525, "CCSD(T)": 0.525, "ZBL": 0.515, "Kr–C": 0.522, "Molière": 0.558}, "formulas'_errors_in_%_of_r²SCAN's_distance": {"ZBL": -1.7, "Kr–C": -0.4, "Molière": 6.5}, "of_the_methods_but_Hartree–Fock": {"spread_in_%_of_r²SCAN's_distance": 0.4, "against_ZBL": "all stop the atoms farther apart"}}, {"energy_eV": 3000, "distance_Å": {"r²SCAN": 0.347, "LDA": 0.3464, "PBE0": 0.3469, "ωB97M-V": 0.347, "Hartree–Fock": 0.3474, "ZBL": 0.3448, "Kr–C": 0.3486, "Molière": 0.3569}, "formulas'_errors_in_%_of_r²SCAN's_distance": {"ZBL": -0.6, "Kr–C": 0.5, "Molière": 2.8}, "of_the_methods_but_Hartree–Fock": {"spread_in_%_of_r²SCAN's_distance": 0.2, "against_ZBL": "all stop the atoms farther apart"}}]}, "momentum_transfer_cross_section": {"about": "The classical scattering integral of 1 − cos θ over the impact area, at that energy in the centre-of-mass frame, by our own quadrature. A calculated curve counts only where it's positive, so the pair's attraction is left out. The nuclear stopping is the energy that the moving atom loses to one at rest, integrated over the impact area, and so is that area times half its loss in a head-on collision. It's for the elements' mean masses, and leaves out electronic stopping.", "values": [{"energy_eV": 100, "area_Å²": {"r²SCAN": 3.96, "LDA": 3.92, "PBE0": 3.96, "ωB97M-V": 3.97, "Hartree–Fock": 4.03, "MP2": 3.97, "CCSD(T)": 3.98, "ZBL": 3.82, "Kr–C": 3.89, "Molière": 4.47}, "formulas'_errors_in_%_of_r²SCAN's_area": {"ZBL": -3.6, "Kr–C": -1.9, "Molière": 12.9}, "nuclear_stopping": {"S on Kr": {"energy_in_the_laboratory_eV": 138, "eV_Å²": {"r²SCAN": 219.0, "ZBL": 211.0}}, "Kr on S": {"energy_in_the_laboratory_eV": 361, "eV_Å²": {"r²SCAN": 573.0, "ZBL": 552.0}}}}, {"energy_eV": 300, "area_Å²": {"r²SCAN": 2.32, "LDA": 2.3, "PBE0": 2.32, "ωB97M-V": 2.32, "Hartree–Fock": 2.34, "MP2": 2.32, "CCSD(T)": 2.33, "ZBL": 2.18, "Kr–C": 2.24, "Molière": 2.64}, "formulas'_errors_in_%_of_r²SCAN's_area": {"ZBL": -5.8, "Kr–C": -3.6, "Molière": 14.1}, "nuclear_stopping": {"S on Kr": {"energy_in_the_laboratory_eV": 415, "eV_Å²": {"r²SCAN": 385.0, "ZBL": 363.0}}, "Kr on S": {"energy_in_the_laboratory_eV": 1084, "eV_Å²": {"r²SCAN": 1010.0, "ZBL": 948.0}}}}, {"energy_eV": 1000, "area_Å²": {"r²SCAN": 1.11, "LDA": 1.1, "PBE0": 1.11, "ωB97M-V": 1.11, "Hartree–Fock": 1.11, "MP2": 1.11, "CCSD(T)": 1.11, "ZBL": 1.08, "Kr–C": 1.1, "Molière": 1.29}, "formulas'_errors_in_%_of_r²SCAN's_area": {"ZBL": -2.8, "Kr–C": -0.2, "Molière": 17.0}, "nuclear_stopping": {"S on Kr": {"energy_in_the_laboratory_eV": 1383, "eV_Å²": {"r²SCAN": 612.0, "ZBL": 595.0}}, "Kr on S": {"energy_in_the_laboratory_eV": 3614, "eV_Å²": {"r²SCAN": 1600.0, "ZBL": 1560.0}}}}, {"energy_eV": 3000, "area_Å²": {"r²SCAN": 0.524, "LDA": 0.522, "PBE0": 0.523, "ωB97M-V": 0.524, "Hartree–Fock": 0.525, "ZBL": 0.508, "Kr–C": 0.521, "Molière": 0.573}, "formulas'_errors_in_%_of_r²SCAN's_area": {"ZBL": -3.0, "Kr–C": -0.5, "Molière": 9.4}, "nuclear_stopping": {"S on Kr": {"energy_in_the_laboratory_eV": 4148, "eV_Å²": {"r²SCAN": 870.0, "ZBL": 843.0}}, "Kr on S": {"energy_in_the_laboratory_eV": 10841, "eV_Å²": {"r²SCAN": 2270.0, "ZBL": 2200.0}}}}]}, "electronic_states": {"about": "In r²SCAN. The screening is the energy as a share of the bare nuclei's repulsion. The spin is the excess of electrons with one spin over those with the other, or 2S. Where S² is well over S(S + 1), the determinant mixes several spin states, and its spin needn't be the true ground state's. Other methods' spins are given where their lowest configuration's differs. A dipole is positive if the second atom's end is. The next configuration's energy is over the lowest's, and is given only where one that was run lies within 1 eV. It has to differ in its numbers of σ, π, δ or φ electrons, or of doubly filled orbitals.", "values": [{"distance_Å": 0.2, "screening": 0.258, "electrons": "21 σ, 23 π, 8 δ", "spin": 2, "S²": 2.0, "highest_filled_level_eV": -3.34, "dipole_D": -1.07, "next_configuration_eV": 0.55, "starts_tried": 18}, {"distance_Å": 0.25, "screening": 0.198, "electrons": "21 σ, 24 π, 7 δ", "spin": 2, "S²": 2.0, "highest_filled_level_eV": -4.39, "dipole_D": -2.64, "next_configuration_eV": 0.17, "starts_tried": 20}, {"distance_Å": 0.3, "screening": 0.155, "electrons": "22 σ, 24 π, 6 δ", "spin": 2, "S²": 2.0, "highest_filled_level_eV": -5.91, "dipole_D": -2.59, "next_configuration_eV": 0.97, "starts_tried": 18}, {"distance_Å": 0.35, "screening": 0.124, "electrons": "22 σ, 23 π, 7 δ", "spin": 2, "S²": 2.0, "highest_filled_level_eV": -4.57, "dipole_D": -1.31, "next_configuration_eV": 0.31, "starts_tried": 18}, {"distance_Å": 0.4, "screening": 0.102, "electrons": "22 σ, 23 π, 7 δ", "spin": 2, "S²": 2.0, "highest_filled_level_eV": -3.75, "dipole_D": -1.14, "next_configuration_eV": 0.09, "starts_tried": 19}, {"distance_Å": 0.45, "screening": 0.0849, "electrons": "22 σ, 22 π, 8 δ", "spin": 2, "S²": 2.0, "highest_filled_level_eV": -2.98, "dipole_D": 0.05, "next_configuration_eV": 0.29, "starts_tried": 20}, {"distance_Å": 0.5, "screening": 0.0697, "electrons": "23 σ, 22 π, 7 δ", "spin": 4, "S²": 6.0, "highest_filled_level_eV": -3.35, "dipole_D": 0.68, "next_configuration_eV": 0.98, "starts_tried": 18}, {"distance_Å": 0.6, "screening": 0.0468, "electrons": "24 σ, 22 π, 6 δ", "spin": 4, "S²": 6.01, "highest_filled_level_eV": -4.41, "dipole_D": 1.97, "starts_tried": 21}, {"distance_Å": 0.7, "screening": 0.0334, "electrons": "24 σ, 22 π, 6 δ", "spin": 4, "S²": 6.01, "highest_filled_level_eV": -4.18, "dipole_D": 2.32, "starts_tried": 19}, {"distance_Å": 0.8, "screening": 0.025, "electrons": "24 σ, 22 π, 6 δ", "spin": 4, "S²": 6.01, "highest_filled_level_eV": -3.2, "dipole_D": 2.27, "next_configuration_eV": 0.43, "starts_tried": 21}, {"distance_Å": 0.9, "screening": 0.0189, "electrons": "24 σ, 24 π, 4 δ", "spin": 0, "S²": 0.0, "highest_filled_level_eV": -3.89, "dipole_D": 1.72, "starts_tried": 12}, {"distance_Å": 1.0, "screening": 0.0141, "electrons": "24 σ, 24 π, 4 δ", "spin": 0, "S²": 0.0, "highest_filled_level_eV": -3.97, "dipole_D": 1.59, "starts_tried": 11}, {"distance_Å": 1.1, "screening": 0.0103, "electrons": "24 σ, 24 π, 4 δ", "spin": 0, "S²": 0.0, "highest_filled_level_eV": -4.11, "dipole_D": 1.65, "starts_tried": 6}, {"distance_Å": 1.2, "screening": 0.00736, "electrons": "24 σ, 24 π, 4 δ", "spin": 0, "S²": 0.0, "highest_filled_level_eV": -4.31, "dipole_D": 1.85, "starts_tried": 5}, {"distance_Å": 1.3, "screening": 0.00518, "electrons": "24 σ, 24 π, 4 δ", "spin": 0, "S²": 0.0, "highest_filled_level_eV": -4.54, "dipole_D": 2.14, "starts_tried": 5}, {"distance_Å": 1.4, "screening": 0.0036, "electrons": "24 σ, 24 π, 4 δ", "spin": 0, "S²": 0.0, "highest_filled_level_eV": -4.77, "dipole_D": 2.46, "starts_tried": 5}, {"distance_Å": 1.5, "screening": 0.00248, "electrons": "24 σ, 24 π, 4 δ", "spin": 0, "S²": 0.0, "highest_filled_level_eV": -4.98, "dipole_D": 2.76, "starts_tried": 5}, {"distance_Å": 1.6, "screening": 0.0017, "electrons": "24 σ, 24 π, 4 δ", "spin": 0, "S²": 0.0, "highest_filled_level_eV": -5.15, "dipole_D": 3.03, "starts_tried": 5}, {"distance_Å": 1.8, "screening": 0.000802, "electrons": "24 σ, 24 π, 4 δ", "spin": 0, "S²": 0.0, "highest_filled_level_eV": -5.4, "dipole_D": 3.38, "starts_tried": 5}, {"distance_Å": 2.0, "screening": 0.000425, "electrons": "24 σ, 24 π, 4 δ", "spin": 0, "S²": 0.0, "highest_filled_level_eV": -5.58, "dipole_D": 3.47, "starts_tried": 7}, {"distance_Å": 2.2, "screening": 0.00031, "electrons": "24 σ, 24 π, 4 δ", "spin": 0, "S²": 0.0, "highest_filled_level_eV": -5.73, "dipole_D": 3.34, "next_configuration_eV": 0.74, "starts_tried": 7}, {"distance_Å": 2.4, "screening": 0.000273, "electrons": "25 σ, 23 π, 4 δ", "spin": 2, "S²": 2.01, "highest_filled_level_eV": -5.85, "dipole_D": 1.69, "spin_in_other_methods": {"LDA": 0, "ωB97M-V": 0, "CCSD(T)": 0}, "next_configuration_eV": 0.17, "starts_tried": 10}, {"distance_Å": 2.6, "screening": 0.000139, "electrons": "25 σ, 23 π, 4 δ", "spin": 2, "S²": 2.01, "highest_filled_level_eV": -5.98, "dipole_D": 1.31, "next_configuration_eV": 0.82, "starts_tried": 11}, {"distance_Å": 2.8, "screening": 6.54e-05, "electrons": "25 σ, 23 π, 4 δ", "spin": 2, "S²": 2.01, "highest_filled_level_eV": -6.1, "dipole_D": 0.95, "next_configuration_eV": 0.56, "starts_tried": 11}, {"distance_Å": 3.0, "screening": 2.57e-05, "electrons": "25 σ, 23 π, 4 δ", "spin": 2, "S²": 2.01, "highest_filled_level_eV": -6.2, "dipole_D": 0.66, "next_configuration_eV": 0.33, "starts_tried": 11}, {"distance_Å": 3.25, "screening": 2.74e-06, "electrons": "25 σ, 23 π, 4 δ", "spin": 2, "S²": 2.01, "highest_filled_level_eV": -6.28, "dipole_D": 0.4, "next_configuration_eV": 0.16, "starts_tried": 11}]}, "convergence_with_the_basis": [{"distance_Å": 0.35, "r²SCAN_eV": {"double_zeta": 2961.5, "triple_zeta": 2937.0, "quadruple_zeta": 2934.7}, "triple_over_quadruple_in_%": 0.1}, {"distance_Å": 0.8, "r²SCAN_eV": {"double_zeta": 261.0, "triple_zeta": 258.9, "quadruple_zeta": 258.4}, "triple_over_quadruple_in_%": 0.2}, {"distance_Å": 1.3, "r²SCAN_eV": {"double_zeta": 33.38, "triple_zeta": 33.02, "quadruple_zeta": 32.97}, "triple_over_quadruple_in_%": 0.2}, {"distance_Å": 1.8, "r²SCAN_eV": {"double_zeta": 3.768, "triple_zeta": 3.694, "quadruple_zeta": 3.665}, "triple_over_quadruple_in_%": 0.8}], "against_VASP": {"about": "How close VASP's PAW files can come. These are other runs than those above: r²SCAN without spin and with Fermi smearing of 0.3 eV, for the pair and its atoms, so that both codes treat spin and occupations alike. The values are free energies. VASP had its PBE-made files, a cubic box of 11 Å and the stated cutoff. Its error is against PySCF with all electrons, and includes those of its frozen cores, its overlapping spheres, its cutoff and its box, and that of PySCF's basis. The box's reached 3.5% in tests with Cs, at 3 eV. VASP's error is given as a percentage only where the all-electron repulsion is over 3 eV. A null is a run that didn't converge or finish, as VASP's may not where its spheres overlap far.", "values": [{"distance_Å": 0.8, "all_electrons_eV": 258.7, "VASP_eV": {"S and Kr at 400 eV": 265.3, "S_h and Kr_GW at 900 eV": 255.6}, "error_in_%": {"S and Kr at 400 eV": 2.5, "S_h and Kr_GW at 900 eV": -1.2}}, {"distance_Å": 0.9, "all_electrons_eV": 173.9, "VASP_eV": {"S and Kr at 400 eV": 181.6, "S_h and Kr_GW at 900 eV": 177.5}, "error_in_%": {"S and Kr at 400 eV": 4.4, "S_h and Kr_GW at 900 eV": 2.1}}, {"distance_Å": 1.0, "all_electrons_eV": 116.8, "VASP_eV": {"S and Kr at 400 eV": 120.1, "S_h and Kr_GW at 900 eV": 119.7}, "error_in_%": {"S and Kr at 400 eV": 2.9, "S_h and Kr_GW at 900 eV": 2.5}}, {"distance_Å": 1.1, "all_electrons_eV": 77.32, "VASP_eV": {"S and Kr at 400 eV": 77.86, "S_h and Kr_GW at 900 eV": 78.61}, "error_in_%": {"S and Kr at 400 eV": 0.7, "S_h and Kr_GW at 900 eV": 1.7}}, {"distance_Å": 1.2, "all_electrons_eV": 50.49, "VASP_eV": {"S and Kr at 400 eV": 50.07, "S_h and Kr_GW at 900 eV": 50.68}, "error_in_%": {"S and Kr at 400 eV": -0.8, "S_h and Kr_GW at 900 eV": 0.4}}, {"distance_Å": 1.3, "all_electrons_eV": 32.64, "VASP_eV": {"S and Kr at 400 eV": 32.15, "S_h and Kr_GW at 900 eV": 32.42}, "error_in_%": {"S and Kr at 400 eV": -1.5, "S_h and Kr_GW at 900 eV": -0.7}}, {"distance_Å": 1.4, "all_electrons_eV": 20.93, "VASP_eV": {"S and Kr at 400 eV": 20.62, "S_h and Kr_GW at 900 eV": 20.67}, "error_in_%": {"S and Kr at 400 eV": -1.5, "S_h and Kr_GW at 900 eV": -1.2}}, {"distance_Å": 1.5, "all_electrons_eV": 13.31, "VASP_eV": {"S and Kr at 400 eV": 13.17, "S_h and Kr_GW at 900 eV": 13.13}, "error_in_%": {"S and Kr at 400 eV": -1.1, "S_h and Kr_GW at 900 eV": -1.4}}, {"distance_Å": 1.6, "all_electrons_eV": 8.408, "VASP_eV": {"S and Kr at 400 eV": 8.35, "S_h and Kr_GW at 900 eV": 8.293}, "error_in_%": {"S and Kr at 400 eV": -0.7, "S_h and Kr_GW at 900 eV": -1.4}}, {"distance_Å": 1.8, "all_electrons_eV": 3.307, "VASP_eV": {"S and Kr at 400 eV": 3.293, "S_h and Kr_GW at 900 eV": 3.268}, "error_in_%": {"S and Kr at 400 eV": -0.4, "S_h and Kr_GW at 900 eV": -1.2}}, {"distance_Å": 2.0, "all_electrons_eV": 1.364, "VASP_eV": {"S and Kr at 400 eV": 1.355, "S_h and Kr_GW at 900 eV": 1.342}}]}, "run_times": ["a free atom's levels in PySCF, in r²SCAN and then Hartree–Fock, to choose its frozen core, 2 runs (1 atoms): 3 s each on 16 vCPUs (AMD EPYC, Intel Xeon).", "all-electron runs of a free atom in PySCF: a search of its configurations in r²SCAN, and then LDA, PBE0, ωB97M-V, Hartree–Fock, MP2 and CCSD(T), 2 runs (1 atoms): 8 to 10 s each on 16 vCPUs (AMD EPYC, Intel Xeon).", "all-electron runs of the pair at each distance in PySCF: a search of its configurations in r²SCAN, and then LDA, PBE0, ωB97M-V, Hartree–Fock, MP2 and CCSD(T) (2 atoms): 749 s on 32 vCPUs (AMD EPYC).", "a search of the pair's configurations, in all-electron Hartree–Fock in PySCF (2 atoms): 401 s on 16 vCPUs (Intel Xeon).", "all-electron r²SCAN single points without spin in PySCF, of the pair and its atoms (2 atoms): 48 s on 16 vCPUs (Intel Xeon)."]}